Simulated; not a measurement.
{"formula": "NiP2O7", "space_group": "P2_1", "property": "Bader charges", "method": {"name": "r²SCAN+U (U = 2.4 eV on Ni), with Bader's analysis of the density", "program": "our DFT code", "known_error": "In our tests on over 100 crystals, our DFT code's and VASP's mean charges of an element differed by 0.01 e in the median, and by about 0.3 e at most, in perchlorates, where our DFT code's match a calculation with all the electrons."}, "notes": ["Sites are numbered by element in the order of the structure's list, and are given only where an element's atoms differ by 0.05 e or more.", "A Bader charge is not an oxidation state: in a salt it's usually smaller, and in an alloy it also counts how the atoms share the space.", "Our own script averages the atoms' charges, and gives any maximum of the density on a bond between two like atoms of a non-metal or metalloid to those atoms.", "The remaining notes are on the crystal's structure and ground state.", "In a compound of low-spin Fe, Co or Ni without moments, the gap in r²SCAN+U can be too wide as well as too narrow."], "caution": "The crystal's structure or ground state is in some doubt; see the notes after the results.", "structure": {"cell": {"a": 4.621, "b": 7.582, "c": 6.729, "beta": 105.83}, "sites": [["Ni", "2a", 0.2213, 0, 0.2282], ["P", "2a", 0.2255, 0.7323, 0.6005], ["P", "2a", 0.3892, 0.3213, 0.008], ["O", "2a", -0.0584, 0.6932, 0.6678], ["O", "2a", 0.1497, 0.4623, 0.9625], ["O", "2a", 0.1103, 0.8353, 0.4013], ["O", "2a", 0.2825, 0.1308, 0.0108], ["O", "2a", 0.4238, 0.8679, 0.7619], ["O", "2a", 0.4122, 0.5672, 0.5885], ["O", "2a", 0.4019, 0.8119, 0.1335]], "relaxed_in": "r²SCAN+U (U = 2.4 eV on Ni)", "starting_structure": "a calculated one from the Alexandria database"}, "values": {"mean_charges_e": {"Ni": 1.7, "P": 3.87, "O": -1.35}, "charges_of_unlike_sites_e": {"O1": -1.31, "O2": -1.34, "O3": -1.33, "O4": -1.3, "O5": -1.58, "O6": -1.32, "O7": -1.28}, "mean_basin_volumes_Å3": {"Ni": 6.6, "P": 2.8, "O": 14.3}}, "ground_state": {"method": "r²SCAN+U", "program": "our DFT code", "energy_above_hull_meV_per_atom": 193, "magnetic_order": "none"}, "notes_on_the_results": {"notes": ["The remaining notes are on the crystal's structure and ground state.", "The crystal's relaxation moved far from the starting structure."]}, "run_times": {"this_property": ["Our DFT code, r²SCAN+U single point with Bader charges (20 atoms, 192 k-points): 34 s on 16 vCPUs (AMD EPYC)."]}}